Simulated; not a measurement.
{"formula": "C7H14ClNO6", "space_group": "P-1", "property": "band gap", "method": {"name": "HSE06, without phonons or spin–orbit coupling, but for the values that name the coupling", "program": "dft", "known_error": "In our tests on crystals of molecules or rare-gas atoms, HSE06's gap was 2 to 4.6 eV narrower than our G₀W₀'s and 3.8 narrower than one measured band gap, though 0.3 above one edge of absorption."}, "notes": ["HSE06's band edges were sought on its k-mesh, at points where the ground state's bands lie at or near their edges, and where its own levels pointed to a narrower gap. So a place that symmetry doesn't fix is usually taken from those bands, and is only rough.", "Coordinates of k are in the reciprocal axes of the conventional cell."], "values": {"band_gap_eV": 5.52, "gap_type": "indirect, but nearly direct", "valence_top_at": "zone-boundary point k = (0.5, 0, 0)", "conduction_bottom_at": "zone-boundary point k = (0.5, 0.5, 0.5)", "least_direct_gap_eV": 5.53, "least_direct_gap_at": "near k = (0.45, −0.25, 0.27)", "band_gap_with_spin_orbit_eV": 5.52}, "structure": {"cell": {"a": 6.026, "b": 7.576, "c": 12.081, "alpha": 71.95, "beta": 85.87, "gamma": 84.57}, "sites": [["C", "2i", 0.0267, 0.0668, 0.2763], ["C", "2i", 0.1609, 0.8798, 0.2965], ["C", "2i", 0.1985, 0.3123, 0.9839], ["C", "2i", 0.2646, 0.1888, 0.102], ["C", "2i", 0.2652, 0.8511, 0.1837], ["C", "2i", 0.3303, 0.8479, 0.3909], ["C", "2i", 0.4747, 0.2409, 0.1404], ["H", "2i", 0.0431, 0.2736, 0.9602], ["H", "2i", 0.0765, 0.2599, 0.5774], ["H", "2i", 0.0849, 0.6015, 0.3561], ["H", "2i", 0.1791, 0.4563, 0.9844], ["H", "2i", 0.2262, 0.3645, 0.7218], ["H", "2i", 0.2216, 0.6671, 0.6785], ["H", "2i", 0.2447, 0.874, 0.4676], ["H", "2i", 0.331, 0.2999, 0.9201], ["H", "2i", 0.4024, 0.7044, 0.4131], ["H", "2i", 0.4485, 0.3816, 0.147], ["H", "2i", 0.392, 0.7647, 0.9248], ["H", "2i", 0.4616, 0.5779, 0.6606], ["H", "2i", 0.465, 0.9398, 0.3624], ["H", "2i", 0.4757, 0.8526, 0.7754], ["O", "2i", 0.0777, 0.2047, 0.1822], ["O", "2i", 0.1257, 0.9125, 0.6571], ["O", "2i", 0.1645, 0.2359, 0.7398], ["O", "2i", 0.2951, 1.0021, 0.0931], ["O", "2i", 0.312, 0.5492, 0.6949], ["O", "2i", 0.3115, 0.6982, 0.1745], ["N", "2i", 0, 0.7353, 0.3418], ["Cl", "2i", 0.2262, 0.3349, 0.4167]], "relaxed_in": "r²SCAN+rVV10", "starting_structure": "a measured one from the Crystallography Open Database"}, "ground_state": {"method": "r²SCAN+rVV10", "program": "dft", "energy_above_hull_meV_per_atom": 231, "band_gap_eV": 4.38, "magnetic_order": "none"}, "notes_on_the_results": {"notes": ["Spin–orbit coupling doesn't change the gap in r²SCAN on this structure, and so is taken not to change HSE06's.", "The remaining notes are on the crystal's structure and ground state.", "Its volume ends 5% smaller than in the measured structure from which it began. The calculation leaves out thermal and zero-point expansion."]}, "run_times": {"this_property": ["HSE06 single point with band energies (58 atoms, 18 k-points, bands at 7 k-points): 27 s on 32 vCPUs (Intel Xeon).", "r²SCAN single point, 2 runs (58 atoms): 8 s (24 k-points) and 17 s (84 k-points) on 16 vCPUs (AMD EPYC).", "r²SCAN single point with band energies, 3 runs (58 atoms, 24 k-points): from 10 s (bands at 15 k-points) to 22 s (bands at 105 k-points) on 16 vCPUs (AMD EPYC), summing to 46 s.", "r²SCAN+SOC single point with band energies (58 atoms, 24 k-points, with a search for the band edges over many further k-points): 30 s on 16 vCPUs (Intel Xeon).", "Together these used 41 vCPU-minutes.", "Of these, the runs added for a study of the band edges with spin–orbit coupling (methods run: r²SCAN, r²SCAN+SOC) used 27 vCPU-minutes.", "A calculation may also rest on runs that weren't added for it."]}}